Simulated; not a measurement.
{"material": "HfO2 with uncompensated vacancies on 1.56% of the O sites, as a (111) film at +2% biaxial strain", "series": ["HfO2 with n uncompensated anion vacancies, in a cell of 32 formula units, as a (111) film at +2% strain: the number n changes", "Fluorite oxides with 1 uncompensated anion vacancy, in a cell of 32 formula units, as a (111) film at +2% strain: the host changes", "HfO2 with 1 uncompensated anion vacancy, in a cell of 32 formula units, as a (111) film: the strain changes"], "method": "Plane-wave PAW DFT in our DFT code, with static nuclei, in a neutral periodic cell of 32 formula units, Hf32O63. Structures were searched with the learned potential PET-MAD, which also proposed the steps, and relaxed on r²SCAN+rVV10's forces at the k-point (¼, ¼, ¼). Values in r²SCAN, PBEsol and LDA are each relaxed again in that functional, on its own lattice, and HSE06's are single points on the r²SCAN+rVV10 structures. Energies, gaps and charges are taken on four k-points that include Γ, after a search for lower electronic states, which also tries spin in the main method, and in the others if the gap is narrow. A gap is between the last filled and the first empty level there, a defect's included. The smooth cutoff is centred at 570 eV, or 510 eV in HSE06. The film is a bulk cell with no surfaces, whose plane is held at this strain from the same composition's stress-free polar phase (positive is tensile). It can stretch and shear out of that plane. The polar phase's long axis is a, its polar and spacer layers alternate along b, and its polar axis is c. Space groups are those of the pure oxides. The starting state was tested for a plateau by relaxing its atoms further, towards 0.001 eV/Å, and then its cell if they moved, and any fall of over 0.5 meV per formula unit was kept. The reversed states and any minimum on a route weren't tested so. Coordinations are Hoppe's effective ones, with their weighted bond lengths. The dopants' and vacancies' sites aren't searched again in the reversed state, so it can differ in energy. Uniform reversal is a climbing elastic band on which the rows of anions along c are held in step, as is the ions' net shift along a and b. The atoms are otherwise free. A barrier is its top over the starting state. That top wasn't tested for a second unstable direction, so a lower way may lie beside it. The polarisation is half the charge that a reversal moves along c, by Berry phases. Those phases, and the images' and the reversed state's energies, are at (¼, ¼, ¼). The steepest slope is the field along c at which the band's own path would run downhill throughout. Nothing is relaxed in a field, so it only estimates the intrinsic coercive field. Real films switch by nuclei and moving walls, at lower fields. The free path holds no atoms, and its barrier depends on the cell's size. It was searched with PET-MAD, on which its way between the saddles rests. The other methods have only the saddle that is highest in the main one. PET-MAD would relax an uncompensated vacancy as a charged one, so it searched with those filled, and DFT refined the summits with them empty. So a path that begins at such a vacancy wasn't looked for.", "known_errors": ["The checks against measurements give mean differences, for r²SCAN+rVV10 unless another method is named. Our marks were set beforehand. A value's is in brackets, and changes between compositions or stresses have to be within 50% of their size, with 80% going the right way.", "The polarisation by the tetragonal route, against spontaneous ones inferred from Y-doped HfO2 films: 12% off on 3 values (mark 20%). This met our marks.", "That polarisation, against √3 times the remanent one of (111) HfO2 films with Ce, Y or Zr: 2.1 times as large on 5 values (mark 20%); the changes are 46% off; 2 of 2 go the right way. This missed our marks. A remanent value counts only the part of a film that is polar and switches.", "The steepest slope of a uniform reversal's energy against its polarisation, on the route where it's least, against the coercive fields along c of (111) HfO2 films with Ce, Y or Zr: 7.7 times as large on 5 values (mark 50%). This missed our marks. Films switch by nuclei and moving walls.", "Barriers have no measured values. Other dopants weren't checked, nor the effects of vacancies or strain.", "VASP's r²SCAN+rVV10 differs by 4% on 22 barriers (of 74 meV per formula unit on average).", "In undoped crystals, on 24 barriers (of 106 meV per formula unit on average), the differences from the RPA are 5% for r²SCAN+rVV10, 7% for r²SCAN, 5% for PBEsol, 9% for LDA and 12% for HSE06.", "The free path is searched twice, the second time harder, and the lower sound one is kept. ", "Our DFT code warns that the Berry phases' mesh is coarse, but 2×2×4 k-points changed 15 polarisations by 0.3% at most.", "Another quasi-random arrangement of the dopants changed 48 uniform barriers by 11% on average, and 37 meV per formula unit at most."], "doubts": ["Some of these results are doubtful; see the notes after them."], "starting_state": {"r²SCAN+rVV10": {"a_b_c_A": [5.276, 5.06, 5.07], "angles_deg": [91.4, 91.4, 91.3], "volume_per_cation_site_A3": 33.81, "by_element": {"Hf": {"coordination": 6.6, "bond_A": 2.14, "bader_charge_e": 2.69}, "O": {"coordination": 3.4, "bond_A": 2.14, "bader_charge_e": -1.37}}, "mean_anion_shifts_from_fluorite_A": {"tetragonal_along_a": 0.364, "polar_along_c": 0.274, "antipolar_along_c": 0.276}, "mean_stress_in_the_plane_GPa": 6.9}, "gap_eV": {"r²SCAN+rVV10": 1.99, "HSE06": 2.64}}, "uniform_reversal": {"by the tetragonal structure": {"motion": "The threefold oxygens go back through their fluorite sites, and the same layers end polar.", "barrier_meV_per_formula_unit": {"r²SCAN+rVV10": 66.4, "r²SCAN": 61.7, "PBEsol": 61.8, "LDA": 64.0, "HSE06": 64.1}, "polarisation_uC_per_cm2": {"r²SCAN+rVV10": 49.3, "r²SCAN": 47.0, "PBEsol": 50.0, "LDA": 52.9}, "steepest_slope_as_a_field_there_and_back_MV_per_cm": {"r²SCAN+rVV10": [14.9, 15.3], "r²SCAN": [13.9, 14.6], "PBEsol": [14.0, 15.3], "LDA": [15.9, 16.0]}, "reversed_state's_energy_meV_per_formula_unit": {"r²SCAN+rVV10": 2.1, "r²SCAN": 2.3, "PBEsol": 2.0, "LDA": 2.0}, "r²SCAN+rVV10": {"band": "It began as a straight one by the undistorted tetragonal structure, since a band by way of the relaxed tetragonal minimum was higher.", "polarisation_normal_to_the_film_uC_per_cm2": 28.2, "anions'_mean_travel_against_the_cations_A": 0.547, "effective_charge_of_an_anion_over_that_travel_e": -1.93, "images": {"charge_switched_uC_per_cm2": [0.0, 5.6, 11.8, 18.2, 25.6, 35.9, 45.6, 49.2, 48.6, 49.0, 50.6, 57.5, 65.0, 72.8, 79.8, 86.5, 92.6, 98.7], "energy_meV_per_formula_unit": [0.0, 5.8, 22.9, 42.6, 59.0, 66.3, 64.5, 63.1, 63.1, 61.6, 60.6, 63.3, 65.2, 61.1, 47.7, 27.4, 9.4, 2.1], "largest_force_left_eV_per_A": 0.05}}, "top": {"r²SCAN+rVV10": {"a_b_c_A": [5.222, 5.087, 5.063], "angles_deg": [91.2, 92.1, 91.6], "volume_per_cation_site_A3": 33.59, "by_element": {"Hf": {"coordination": 6.1, "bond_A": 2.121, "bader_charge_e": 2.7}, "O": {"coordination": 3.1, "bond_A": 2.122, "bader_charge_e": -1.37}}, "mean_anion_shifts_from_fluorite_A": {"tetragonal_along_a": 0.314, "polar_along_c": 0.071, "antipolar_along_c": 0.093}, "mean_stress_in_the_plane_GPa": 2.3}, "gap_eV": {"r²SCAN+rVV10": 2.02, "HSE06": 2.69}}}, "with the layers changing roles": {"motion": "The spacer layers turn polar as the polar ones turn into spacers. Halfway is the Pbcn structure, or the tetragonal one where the antipolar shift vanishes.", "barrier_meV_per_formula_unit": {"r²SCAN+rVV10": 75.1, "r²SCAN": 51.6, "PBEsol": 72.6, "LDA": 110.3, "HSE06": 42.9}, "HSE06_along_the_band": {"about": "The r²SCAN+rVV10 top is image 8, where the start is 0. HSE06 was run on each inner image whose r²SCAN+rVV10 energy over the start is positive and exceeds 80% of HSE06's at that top, and its highest counts as its top. Its own path wasn't relaxed.", "energy_by_image_meV_per_formula_unit": {"2": 21.5, "3": 36.4, "4": 39.7, "5": 34.0, "6": 24.5, "7": 28.3, "8": 40.1, "9": 42.9, "10": 29.9}}, "another_way": "In r²SCAN+rVV10 this band keeps an antipolar shift halfway, as the Pbcn structure does. A second band to the same state, begun by the tetragonal structure, has a barrier of 66.1 meV per formula unit. So this route's other values aren't for the lowest way to that state.", "polarisation_uC_per_cm2": {"r²SCAN+rVV10": 49.2, "r²SCAN": 46.8, "PBEsol": 49.8, "LDA": 52.8}, "steepest_slope_as_a_field_there_and_back_MV_per_cm": {"r²SCAN+rVV10": [15.2, 14.3], "r²SCAN": [12.0, 10.9], "PBEsol": [15.4, 13.8], "LDA": [19.8, 18.1]}, "reversed_state's_energy_meV_per_formula_unit": {"r²SCAN+rVV10": 8.8, "r²SCAN": 9.0, "PBEsol": 8.3, "LDA": 7.8}, "antipolar_shift_near_halfway_A": {"r²SCAN+rVV10": 0.33, "r²SCAN": 0.35, "PBEsol": 0.33, "LDA": 0.31}, "r²SCAN+rVV10": {"polarisation_normal_to_the_film_uC_per_cm2": 28.1, "anions'_mean_travel_against_the_cations_A": 0.537, "effective_charge_of_an_anion_over_that_travel_e": -1.96, "images": {"charge_switched_uC_per_cm2": [0.0, 6.4, 14.8, 23.3, 30.7, 38.1, 45.7, 54.0, 62.9, 73.0, 82.9, 91.8, 98.5], "energy_meV_per_formula_unit": [0.0, 9.2, 34.7, 58.5, 70.1, 72.3, 69.5, 71.4, 75.2, 66.8, 43.7, 17.9, 8.8], "largest_force_left_eV_per_A": 0.06}}, "top": {"r²SCAN+rVV10": {"a_b_c_A": [5.471, 5.008, 5.152], "angles_deg": [91.0, 88.3, 89.6], "volume_per_cation_site_A3": 35.27, "by_element": {"Hf": {"coordination": 5.8, "bond_A": 2.092, "bader_charge_e": 2.7}, "O": {"coordination": 2.9, "bond_A": 2.093, "bader_charge_e": -1.37}}, "mean_anion_shifts_from_fluorite_A": {"tetragonal_along_a": 0.471, "polar_along_c": -0.081, "antipolar_along_c": 0.302}, "mean_stress_in_the_plane_GPa": 2.6}, "gap_eV": {"r²SCAN+rVV10": 2.17, "HSE06": 2.84}}}, "across the cation planes": {"motion": "The threefold oxygens go on through a plane of cations, by the Pbcm structure. That moves charge the opposite way to the other two routes.", "barrier_meV_per_formula_unit": {"r²SCAN+rVV10": 179.0, "r²SCAN": 192.7, "PBEsol": 178.5, "LDA": 176.7, "HSE06": 209.6}, "polarisation_uC_per_cm2": {"r²SCAN+rVV10": 70.9, "r²SCAN": 72.6, "PBEsol": 70.3, "LDA": 69.5}, "steepest_slope_as_a_field_there_and_back_MV_per_cm": {"r²SCAN+rVV10": [17.7, 17.7], "r²SCAN": [18.3, 18.3], "PBEsol": [17.9, 17.8], "LDA": [18.7, 18.5]}, "reversed_state's_energy_meV_per_formula_unit": {"r²SCAN+rVV10": 0.1, "r²SCAN": 0.0, "PBEsol": 0.2, "LDA": 0.2}, "r²SCAN+rVV10": {"polarisation_normal_to_the_film_uC_per_cm2": 40.4, "anions'_mean_travel_against_the_cations_A": 0.741, "effective_charge_of_an_anion_over_that_travel_e": -2.05, "images": {"charge_switched_uC_per_cm2": [0.0, 7.8, 19.4, 34.5, 51.9, 70.8, 90.2, 108.0, 123.0, 134.2, 141.8], "energy_meV_per_formula_unit": [0.0, 10.4, 47.3, 103.7, 156.3, 178.4, 154.9, 100.2, 44.6, 9.7, 0.1], "largest_force_left_eV_per_A": 0.07}}, "top": {"r²SCAN+rVV10": {"a_b_c_A": [5.322, 5.006, 4.98], "angles_deg": [93.1, 91.8, 91.3], "volume_per_cation_site_A3": 33.1, "by_element": {"Hf": {"coordination": 6.0, "bond_A": 2.123, "bader_charge_e": 2.68}, "O": {"coordination": 3.0, "bond_A": 2.111, "bader_charge_e": -1.36}}, "mean_anion_shifts_from_fluorite_A": {"tetragonal_along_a": 0.366, "polar_along_c": 0.632, "antipolar_along_c": 0.633}, "mean_stress_in_the_plane_GPa": 8.3}, "gap_eV": {"r²SCAN+rVV10": 2.4, "HSE06": 3.0}}}}, "easiest_uniform_route": {"r²SCAN+rVV10": "with the layers changing roles or by the tetragonal structure (within 2 meV)", "r²SCAN": "with the layers changing roles", "note": "r²SCAN+rVV10 counts the second band with the layers changing roles. The other methods have only the first bands."}, "lowest_free_path_found": {"search": "PET-MAD relaxed 14 paths, towards 3 reversed states. The one that was kept, by its r²SCAN+rVV10 top, began as the route across the cation planes, taken by single rows of oxygen. It has 6 high summits in PET-MAD, of which r²SCAN+rVV10 refined 2. No path began from the second, lower band with the layers changing roles, which might have led to a lower one.", "barrier_meV_per_formula_unit": {"r²SCAN+rVV10": 25.4, "HSE06": 34.9}, "PET-MAD": {"deepest_well_on_the_way_under_both_polar_states_meV_per_formula_unit": 5}, "r²SCAN+rVV10": {"barrier_eV_per_cell": 0.81, "barrier_over_the_lowest_uniform_one": 0.38, "rows_of_oxygen_at_the_top": {"under a fifth of the way": 4, "on their way": 4, "over four fifths of the way": 0}}, "top": {"r²SCAN+rVV10": {"a_b_c_A": [5.301, 5.01, 5.047], "angles_deg": [92.2, 91.3, 91.5], "volume_per_cation_site_A3": 33.46, "by_element": {"Hf": {"coordination": 6.6, "bond_A": 2.136, "bader_charge_e": 2.69}, "O": {"coordination": 3.4, "bond_A": 2.133, "bader_charge_e": -1.37}}, "mean_anion_shifts_from_fluorite_A": {"tetragonal_along_a": 0.344, "polar_along_c": 0.525, "antipolar_along_c": 0.533}, "mean_stress_in_the_plane_GPa": 5.1}, "gap_eV": {"r²SCAN+rVV10": 2.05, "HSE06": 2.68}}}, "changes": {"from": "HfO2 with uncompensated vacancies on 1.56% of the O sites, as a (111) film at 0% biaxial strain", "the barrier to uniform reversal by the tetragonal structure, in meV per formula unit": {"r²SCAN+rVV10": -17.1, "r²SCAN": -20.4, "PBEsol": -16.9, "LDA": -14.1, "HSE06": -13.8, "methods_agree_on_the_sign": "yes"}, "the barrier to uniform reversal with the layers changing roles, in meV per formula unit": {"r²SCAN+rVV10": -24.0, "r²SCAN": -23.5, "PBEsol": -19.5, "LDA": -9.2, "HSE06": -22.0, "methods_agree_on_the_sign": "yes"}, "the barrier to uniform reversal across the cation planes, in meV per formula unit": {"r²SCAN+rVV10": 15.5, "r²SCAN": 15.1, "PBEsol": 14.8, "LDA": 17.9, "HSE06": 16.7, "methods_agree_on_the_sign": "yes"}, "the barrier on the lowest free path found, in meV per formula unit": {"r²SCAN+rVV10": -30.7, "HSE06": -20.0, "methods_agree_on_the_sign": "yes among these, but there is no value in r²SCAN, PBEsol and LDA"}, "the polarisation that reverses by the tetragonal structure, in μC/cm²": {"r²SCAN+rVV10": -5.3, "r²SCAN": -5.7, "PBEsol": -5.1, "LDA": -4.7, "methods_agree_on_the_sign": "yes"}, "the polarisation that reverses across the cation planes, in μC/cm²": {"r²SCAN+rVV10": 3.4, "r²SCAN": 3.8, "PBEsol": 3.2, "LDA": 2.9, "methods_agree_on_the_sign": "yes"}}, "r²SCAN+rVV10_structure_at_the_top_by_the_tetragonal_structure": {"cell_A": [[10.443, -0.063, -0.147], [-0.226, 10.171, -0.147], [-0.226, -0.063, 10.124]], "fractional_positions": {"Hf": "0.9988 0.0062 0.0200; 0.0151 0.0066 0.5092; 0.9958 0.2595 0.2741; 0.9943 0.2489 0.7686; 0.9985 0.5070 0.0196; 0.0140 0.5075 0.5127; 0.9976 0.7567 0.2726; 0.9954 0.7488 0.7680; 0.2438 0.0003 0.2508; 0.2380 0.9923 0.7663; 0.2495 0.2313 0.0130; 0.2623 0.2433 0.5080; 0.2448 0.4954 0.2573; 0.2374 0.4905 0.7691; 0.2552 0.7375 0.0071; 0.2611 0.7445 0.5078; 0.5106 0.0100 0.0080; 0.5024 0.0045 0.5178; 0.4932 0.2498 0.2662; 0.4931 0.2589 0.7704; 0.5111 0.5103 0.0077; 0.5029 0.5057 0.5186; 0.4933 0.7485 0.2649; 0.4954 0.7579 0.7690; 0.7347 0.9971 0.2658; 0.7491 0.9940 0.7569; 0.7590 0.2479 0.0081; 0.7551 0.2394 0.5073; 0.7345 0.4986 0.2650; 0.7489 0.4936 0.7578; 0.7592 0.7478 0.0081; 0.7558 0.7394 0.5077", "O": "0.1076 0.1306 0.3790; 0.1578 0.1276 0.6363; 0.1009 0.1203 0.8907; 0.0873 0.3840 0.1534; 0.1567 0.3831 0.4036; 0.0857 0.3838 0.6555; 0.1527 0.3686 0.9018; 0.1514 0.6263 0.1353; 0.1059 0.6318 0.3857; 0.1588 0.6270 0.6373; 0.1015 0.6172 0.8859; 0.0847 0.8938 0.1597; 0.1587 0.8840 0.4032; 0.0863 0.8839 0.6537; 0.1523 0.8686 0.8991; 0.3963 0.1098 0.1380; 0.3542 0.1136 0.3877; 0.4076 0.1347 0.6327; 0.3535 0.1207 0.8858; 0.3311 0.3471 0.1620; 0.4084 0.3603 0.4060; 0.3411 0.3767 0.6490; 0.4018 0.3719 0.9033; 0.3995 0.6084 0.1386; 0.3533 0.6130 0.3883; 0.4088 0.6356 0.6323; 0.3562 0.6207 0.8847; 0.3326 0.8506 0.1585; 0.4112 0.8573 0.4067; 0.3419 0.8784 0.6481; 0.4015 0.8705 0.9023; 0.6542 0.1338 0.1382; 0.6011 0.1222 0.3859; 0.6574 0.1207 0.6331; 0.6035 0.1388 0.8877; 0.5806 0.3895 0.1553; 0.6551 0.3743 0.4003; 0.5900 0.3833 0.6550; 0.6564 0.3899 0.9062; 0.6528 0.6348 0.1384; 0.6012 0.6223 0.3861; 0.6575 0.6208 0.6334; 0.6056 0.6383 0.8868; 0.5807 0.8900 0.1553; 0.6567 0.8746 0.4007; 0.5910 0.8829 0.6537; 0.6556 0.8904 0.9053; 0.9118 0.1415 0.1311; 0.8565 0.1194 0.3850; 0.9065 0.1073 0.6403; 0.8517 0.1193 0.8876; 0.8389 0.3826 0.1485; 0.9037 0.3679 0.4087; 0.8367 0.3487 0.6598; 0.9045 0.3659 0.9021; 0.9041 0.6397 0.1320; 0.8559 0.6196 0.3847; 0.9051 0.6084 0.6402; 0.8532 0.6186 0.8879; 0.8383 0.8830 0.1481; 0.9056 0.8660 0.4075; 0.8372 0.8486 0.6605; 0.9053 0.8640 0.9028"}}, "notes_on_the_results": {"doubts": ["r²SCAN+rVV10 found no saddle near the free path's top, which was only relaxed across PET-MAD's path, and wasn't relaxed in other functionals.", "The free path's top lies at 2.18 eV a cell in PET-MAD and 0.81 in r²SCAN+rVV10, where an atom has moved 0.82 Å from the path. So the search is a poor guide here, and it wasn't tested that this saddle still joins the two states."]}, "run_times": ["tighter r²SCAN+rVV10 relaxations of the phases in our DFT code, 6 runs (95 atoms): 97 to 476 s each on 8 vCPUs (Intel Xeon).", "one route's r²SCAN+rVV10 relaxations and elastic bands in our DFT code, with starts and steps from PET-MAD, 5 runs (95 atoms): 2,694 to 5,394 s each on 8 vCPUs (AMD EPYC, Intel Xeon).", "a search for paths with PET-MAD, and its r²SCAN+rVV10 saddles in our DFT code, 2 runs (95 atoms): 1,702 to 1,704 s each on 16 vCPUs (AMD EPYC).", "r²SCAN+rVV10 single points in our DFT code, with a search for lower electronic states and Bader charges (95 atoms): 7,557 s on 8 vCPUs (Intel Xeon).", "the phases, bands and saddle relaxed again in r²SCAN, in our DFT code, with steps from PET-MAD (95 atoms): 6,192 s on 8 vCPUs (AMD EPYC).", "tighter r²SCAN relaxations of the phases in our DFT code (95 atoms): 474 s on 8 vCPUs (Intel Xeon).", "r²SCAN single points in our DFT code, with a search for lower electronic states (95 atoms): 1,355 s on 8 vCPUs (Intel Xeon).", "the phases, bands and saddle relaxed again in PBEsol, in our DFT code, with steps from PET-MAD (95 atoms): 2,459 s on 8 vCPUs (Intel Xeon).", "tighter PBEsol relaxations of the phases in our DFT code (95 atoms): 236 s on 8 vCPUs (AMD EPYC).", "PBEsol single points in our DFT code, with a search for lower electronic states (95 atoms): 318 s on 8 vCPUs (Intel Xeon).", "the phases, bands and saddle relaxed again in LDA, in our DFT code, with steps from PET-MAD (95 atoms): 7,098 s on 8 vCPUs (Intel Xeon).", "tighter LDA relaxations of the phases in our DFT code (95 atoms): 584 s on 8 vCPUs (Intel Xeon).", "LDA single points in our DFT code, with a search for lower electronic states (95 atoms): 226 s on 8 vCPUs (AMD EPYC).", "HSE06 single points in our DFT code, with a search for lower electronic states (95 atoms): 8,584 s on 16 vCPUs (Intel Xeon).", "r²SCAN+rVV10 single points in our DFT code, with a search for lower electronic states and Berry phases (95 atoms): 3,736 s on 8 vCPUs (AMD EPYC 9755).", "r²SCAN single points in our DFT code, with a search for lower electronic states and Berry phases (95 atoms): 2,441 s on 8 vCPUs (AMD EPYC).", "PBEsol single points in our DFT code, with a search for lower electronic states and Berry phases (95 atoms): 534 s on 8 vCPUs (AMD EPYC).", "LDA single points in our DFT code, with a search for lower electronic states and Berry phases (95 atoms): 780 s on 8 vCPUs (Intel Xeon).", "r²SCAN+rVV10 single points in our DFT code, with a search for lower electronic states (95 atoms): 267 s on 8 vCPUs (Intel Xeon).", "HSE06 single points in our DFT code, with a search for lower electronic states (95 atoms): 100 s on one H100."]}